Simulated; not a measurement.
{"formula": "LaPdAl4", "space_group": "Cmcm", "property": "surface energy and work function", "of": {"face": "(0 1 0)", "terminations": ["2 Al, with Al at 1.20 Å beneath it as cut", "Al, with La at 0.64 Å beneath it as cut"]}, "method": {"name": "r²SCAN on a slab", "program": "dft", "known_error": "In our r²SCAN tests, work functions were 0.2 eV too low on average and up to 0.7 (37 faces of 16 crystals), and five elements' mean surface energies within 21% of measurement; compounds' are untested."}, "notes": ["The surface stress is rough: in our test on one face of a metal, it went from 0.8 to 1.9 N/m with the mesh and the thickness.", "The cut breaks 20.6 Al–Al (2.98 to 3.03 Å) and 20.6 La–Al (3.03 to 3.29 Å) bonds per nm², for the two new faces together.", "The slab's two sides differ, so its energy and stress are their means, and any pair of numbers is in the order of the terminations.", "The slab is bare and stoichiometric. A learned potential (PET-OMat) chose its cut and starting positions, from which r²SCAN relaxed it, with its middle held. A reconstruction may have been missed, and no other thickness was tried."], "values": {"mean_surface_energy_J_per_m2": 1.25, "work_function_eV": [4.18, 3.83], "mean_tensile_surface_stress_averaged_over_directions_N_per_m": 0.2, "outer_atoms_move_out_from_slab_middle_A": [{"Al": -0.34}, {"Al": 0.0}]}, "structure": {"cell": {"a": 4.286, "b": 16.103, "c": 6.782}, "sites": [["La", "4c", 0, 0.386, 0.25], ["Pd", "4c", 0, 0.7241, 0.25], ["Al", "4a", 0, 0, 0], ["Al", "4c", 0, 0.5744, 0.25], ["Al", "8f", 0, 0.1865, 0.0542]], "relaxed_in": "r²SCAN", "starting_structure": "a calculated one from the Alexandria database", "slab": {"atoms": 24, "thickness_A": 16.1, "surface_cell": {"a": 4.29, "b": 6.78, "gamma": 90.0}}}, "ground_state": {"method": "r²SCAN", "program": "dft", "energy_above_hull_meV_per_atom": 39, "magnetic_order": "none"}, "notes_on_the_results": {"notes": ["Another cut of this face gives 1.18 J/m²."]}, "run_times": {"this_property": ["The learned potential PET-OMat, first guess at the structure, which DFT may not use (12 atoms): 36 s on 4 vCPUs (AMD EPYC).", "The learned potential PET-OMat, screening and relaxations of candidate slabs, 3 runs (at most 112 atoms): from 28 s (1 face) to 5.3 min (14 faces) on 16 vCPUs, summing to 6.5 min.", "r²SCAN relaxation in a fixed cell, 5 runs (cell with vacuum): from 17 s (24 atoms, 54 k-points, 4 steps) to 89 s (24 atoms, 45 k-points, 5 steps) on 16 vCPUs, summing to 5.1 min.", "r²SCAN single point, 10 runs: from 14 s (12 atoms, 910 k-points) to 2.1 min (24 atoms, 104 k-points, cell with vacuum) on 16 vCPUs, summing to 8.0 min.", "Together these used 5.3 vCPU-hours.", "These runs were for 5 cuts of its faces together."]}}